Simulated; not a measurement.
{"formula": "Ba3InTc2O9", "space_group": "P6_3/mmc", "property": "magnetic ground state among collinear orders", "method": {"name": "r²SCAN", "program": "dft", "known_error": "On oxides and halides that come out as metals without a U in our tests, it told rightly whether a magnet has a net moment or is an antiferromagnet in 25 of 44, and gave moments to 32 of 38 that have no magnetic order. Its competing phases and elements may have used any of our builds. Put on one zero, their energies agreed within 0.13 meV per atom in nine of ten, but about one magnetic run in fifty ended in another state."}, "notes": ["The moments are spins alone, and a site's is that within a sphere whose radius is about 0.4 of its atom's shortest bond. That holds only a third to three quarters of a 4d or 5d ion's spin.", "A label such as O2 counts that element's sites, in the structure's order.", "Without a U, r²SCAN can turn an insulating oxide or halide with moments into a metal.", "r²SCAN can give a metal moments that are too large, or that the real one lacks, and can choose the wrong order."], "caution": "Some of these results are doubtful; see the notes after them.", "structure": {"cell": {"a": 5.867, "c": 14.202}, "sites": [["Ba", "2b", 0, 0, 0.25], ["Ba", "4f", "1/3", "2/3", 0.0933], ["In", "2a", 0, 0, 0], ["Tc", "4f", "1/3", "2/3", 0.6622], ["O", "6h", 0.509, 0.018, 0.25], ["O", "12k", 0.1728, 0.3456, 0.5867]], "relaxed_in": "r²SCAN", "starting_structure": "a guess, made by putting other elements into another crystal's structure, and relaxing or resizing it with learned potentials"}, "values": {"magnetic_order": "antiferromagnetic", "kind_of_order_is_decided_in_this_method": true, "net_moment_μB_per_formula_unit": 0.0, "site_moments_μB": {"Tc": [1.1, -1.1], "O2": [0.06, -0.06]}, "list_of_orders": [{"order": "the ground state's order (spins opposed in all of the Tc–Tc pairs at 2.46 Å and none at 5.74 Å)", "energy_meV_per_magnetic_atom": -10.8}, {"order": "parallel spins (0.9 μB on Tc)", "energy_meV_per_magnetic_atom": 0}, {"order": "spins opposed in half of the Tc–Tc pairs at 2.46 Å and half at 5.74 Å", "energy_meV_per_magnetic_atom": 4.7}, {"order": "spins opposed in none of the Tc–Tc pairs at 2.46 Å and all at 5.74 Å (0.9 μB on Tc)", "energy_meV_per_magnetic_atom": 6.5}]}, "ground_state": {"method": "r²SCAN", "program": "dft", "energy_above_hull_meV_per_atom": 9}, "notes_on_the_results": {"notes": ["By their coarse meshes of k-points, the list's energies can be several meV off.", "Another structure of this formula, one from Alexandria in space group P-3m1, lies 9 meV per atom below the crystal.", "Spins are opposed in all of the Tc–Tc pairs at 2.49 Å. The spins form (001) layers 2.5 to 4.6 Å apart, two up and two down.", "This is the lowest state found from 14 collinear starts. The list's distances and energies, per Tc, are from rougher runs with fewer k-points, on the structure relaxed from parallel spins. With the two compared states relaxed and with the full k-points, this state lies 16.5 meV per Tc below parallel spins. The list leaves out further states, from +13.7 up.", "The Tc ions lie on a symmetry axis and, by a rough count from the net moment, may have their d level partly filled. Uniform strains that split it led to no clearly lower state, but no run started from a Jahn–Teller distortion that alternates from ion to ion. So r²SCAN could have missed a gap that needs such a distortion, or an order of the orbitals or charges.", "The ground state's Fermi level lies about 0.2 eV below a gap of about 1.3 eV, with 2 holes between them for every 30 atoms."]}}